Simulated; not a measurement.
{"formula": "C10H6O2S2", "space_group": "P2_1/c", "property": "refractive index and optical absorption", "method": {"name": "r²SCAN+rVV10 by independent particles, moved to HSE06's gap, without excitons, local fields, phonons or spin–orbit coupling", "program": "dft", "known_error": "In our tests on three crystals of molecules or rare-gas atoms the refractive index was 6 to 9% too high, partly because their relaxed cells are denser than the measured ones."}, "notes": ["Local fields, which are strong in a molecule or a molecular ion, would lower the index most along its bonds, and can halve the birefringence, though they hardly changed a carbonate's.", "The onsets rest on HSE06's gap, which is too narrow in such crystals, and leave out excitons, which lower a real edge and so take back much of that error, or reverse it. In our two tests, that gap lay 0.3 and 0.4 eV above the measured edge of absorption.", "Coordinates of k are in the reciprocal axes of the conventional cell.", "The remaining notes are on the crystal's structure and ground state.", "In a crystal of molecules, the gap in r²SCAN+rVV10 was typically 35 to 45% narrower than by G₀W₀ in our tests."], "values": {"refractive_index_at_long_wavelengths": 1.99, "electronic_permittivity": 3.95, "refractive_index_at_589_nm": 2.14, "refractive_index_at_589_nm_by_polarisation": {"at 26° from c": 2.08, "at 34° from a": 2.14, "along b": 2.19}, "birefringence_at_long_wavelengths": 0.071, "birefringence_at_589_nm": 0.113, "abbe_number": 6.2, "onset_of_direct_absorption_at_1_per_μm_eV": 2.93, "onset_above_band_gap_eV": 0.12, "onset_of_direct_absorption_at_10_per_μm_eV": 2.95, "direct_absorption_at_589_nm_per_μm": 0, "efficiency_of_an_ideal_solar_cell_0.5_μm_thick_by_direct_absorption_percent": 5.2}, "structure": {"cell": {"a": 7.229, "b": 4.679, "c": 13.182, "beta": 97.43}, "sites": [["C", "4e", 0.0796, 0.0452, 0.3485], ["C", "4e", 0.1271, 0.67, 0.9213], ["C", "4e", 0.2276, 0.1192, 0.2979], ["C", "4e", 0.312, 0.7458, 0.4275], ["C", "4e", 0.3955, 0.5315, 0.4985], ["H", "4e", 0.0562, 0.6458, 0.1662], ["H", "4e", 0.0307, 0.7356, 0.468], ["H", "4e", 0.2302, 0.2726, 0.2371], ["O", "4e", 0.3044, 0.0988, 0.0559], ["S", "4e", 0.4251, 0.5653, 0.8408]], "relaxed_in": "r²SCAN+rVV10", "starting_structure": "a measured one from the Crystallography Open Database"}, "ground_state": {"method": "r²SCAN+rVV10", "program": "dft", "energy_above_hull_meV_per_atom": 273, "magnetic_order": "none"}, "notes_on_the_results": {"notes": ["Every transition is moved up by 0.72 eV, which makes the least direct gap 2.93 eV, as in HSE06. The band gap in HSE06 is 2.81 eV, and without phonons nothing is absorbed between the two.", "The transition across r²SCAN+rVV10's least direct gap, at a point near k = (0.19, 0.44, 0.01), is weak: its Kane energy 2|p|²/m is 0.25 eV, as a mean over polarisations. The first transition at that point whose mean Kane energy is 1 eV or more lies 1.25 eV higher. But absorption is strong just above that gap, so the transition across the least direct gap doesn't describe the edge.", "The polarisations' onsets lie close together: their spread, from where one reaches 1 per μm to where all do, is 0.02 eV.", "Up to 10 eV, the mean ε₂, smoothed by 0.1 eV, has 6 peaks, of which the lowest in energy and the most prominent are 3.8 at 3.2 eV, 2.6 at 5.1 eV, 4.9 at 6.6 eV and 2.7 at 7.7 eV.", "Sunlight (AM1.5G) offers 3.0 mA/cm² above the band gap of 2.81 eV, of which a film 500 nm thick on a mirror, with no reflection at its front, absorbs 2.3 by direct transitions. With only the radiative loss of a perfect absorber with that gap, a film's efficiency would be 5.2%.", "The remaining notes are on the crystal's structure and ground state.", "Its volume ends 6% smaller than in the measured structure from which it began. The calculation leaves out thermal and zero-point expansion."]}, "run_times": {"this_property": ["HSE06 single point with band energies (40 atoms, 30 k-points, bands at 8 k-points): 43 s on 16 vCPUs (Intel Xeon).", "r²SCAN+rVV10 single point with independent-particle optics (40 atoms, 40 k-points, 20-point k-mesh for the optics, 173 bands, k·p interpolation between the k-points): 14 s on 16 vCPUs (AMD EPYC).", "r²SCAN+rVV10 single point with independent-particle optics (40 atoms, 40 k-points, 1 k-point for the optics, 54 empty bands): 23 s on 16 vCPUs (Intel Xeon).", "Together these used 21 vCPU-minutes."]}}